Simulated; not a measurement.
{"material": "amorphous SiO₂/largely crystalline HfO₂ with an oxide layer of 75% Zr and 25% Al", "family": "dipole layers between amorphous silica and largely crystalline hafnia", "design": {"dopant": "Zr", "codopant": "Al", "share": 25}, "added_cations_1e14_per_cm2": {"Al": 1.81, "Zr": 5.44}, "method": "Learned potentials made this structure. NEP89 quenched the two films, and PET-MAD relaxed them, and then, with every mass set to 25 u, melted the middle of the stack at 5000 K, held it at 3200 K for 4.5 ps, cooled it to 1400 K in 9 ps and then to 100 K, and relaxed it. r²SCAN at 500 eV (PAW, Γ point, dipole correction) then relaxed it for up to 12 steps, towards 0.12 eV/Å. Atoms tagged 0 stayed where the potentials put them, and those tagged 2 moved as one body. The undoped stacks' and crystalline oxides' values were calculated beforehand in the DFT code, with the same PAW files. A threshold shift is the vacuum step of a blank, which is the same stack with a layer of HfO₂, less this stack's.", "check_against_measurements": "This method missed its check: for six elements, differences between mean shifts were 0.32 V off, where 0.25 was allowed and predicting no change gives 0.44. That supports a large change's direction, and not its size. The other quantities are unchecked. Measured with Al alone, in other stacks: +40 mV for each 10¹⁴/cm² (Suarez-Segovia et al., IEEE Electron Device Letters), and +0.12 V for 0.56 nm of its oxide (Zheng et al., IEEE Transactions on Electron Devices, 2022). No measured shift was compared for Zr.", "limits": "There is no silicon channel, gate metal or fixed charge, and the layer was put at the interface by hand. The potentials have no explicit long-range electrostatics. PET-MAD's energies favour large dipoles more than r²SCAN's do, so it probably exaggerates differences between layers. The slab's free faces can set its gap. The melt's height is fixed by an assumed volume for each oxide, which the added thickness mostly repeats.", "note": "This is one small glass. Its step scatters from glass to glass by 0.6 to 1.2 V, depending on the layer, so only the mean of many is a prediction. A state's shares are as the DFT code divides it among the atoms, and another division would give other shares.", "zero_of_the_shifts": "The blank only adds HfO₂ to HfO₂, which should shift nothing, yet its vacuum step lies 0.26 ± 0.05 V from that of the stack with no layer, for an unknown cause. So the zero of these shifts is unsure by about that much, and those from the blank were mostly more negative than the measured ones. This layer's mean shift is negative from the blank and positive from the stack with no layer, so the calculation doesn't show which way it moves a threshold.", "threshold_shift_of_all_cells_V": {"mean": -0.049, "standard_error": 0.066, "cells": 128, "mean_from_the_stack_with_no_layer": 0.216}, "r2SCAN": {"vacuum_step_hafnia_less_silica_eV": -1.316, "slab_gap_eV": 4.109, "highest_filled_state_shares": {"Si": 0.01, "O": 0.95, "Hf": 0.02, "Al": 0.0, "Zr": 0.02}, "lowest_empty_state_shares": {"Si": 0.01, "O": 0.34, "Hf": 0.1, "Al": 0.0, "Zr": 0.55}, "threshold_shift_V": -0.164, "largest_force_left_eV_per_angstrom": 0.098, "dopants": {"Al": {"effective_coordination_number": 3.98, "oxygen_bond_angstrom": 1.8, "share_of_its_oxygens_on_Si": 0.57, "share_of_its_oxygens_on_Hf": 0.57}, "Zr": {"effective_coordination_number": 5.42, "oxygen_bond_angstrom": 2.094, "share_of_its_oxygens_on_Si": 0.38, "share_of_its_oxygens_on_Hf": 0.65}}, "Si_O_Si_bridges": 40, "oxygens_on_one_Si": 16, "O_O_bonds": 0}, "structure_from_the_learned_potentials": {"cell_angstrom": [10.5, 10.5, 29.0], "elements": "Si O Si O O O O O O Si O O Si O O O Si O O O Si O O O Si O O O O O Si O Si Si Si Si Si Si O O O O O Si Si O O O Si O O Si O Si Si O O Si O Si O O O O Si O O O O O Si O O Hf O O O O O O O O Hf Hf O Hf O O Hf O O O O O O O O O Hf Hf Hf Hf Hf Hf Hf O Hf O O O O O Hf Hf Hf Hf O O O Hf O O O Hf O O O Hf O O O O O Hf Hf O O O O Hf O Hf O O O O O Al O Zr O Zr Zr Zr Zr O Zr O O O Al O O O O O O", "tags": "00101001100001000111111100000101000011100011011011010110011001000110111021122122111211212121211222121211122111121121221122221122221212211212122111111111111111111111111", "positions_angstrom": [[4.132, 8.754, 5.976], [2.688, 8.373, 5.274], [2.424, 6.616, 16.325], [7.721, 10.191, 6.337], [8.839, 0.095, 10.976], [3.812, 10.216, 6.584], [1.936, 1.716, 6.094], [3.934, 2.903, 10.175], [6.444, 9.61, 10.762], [5.612, 3.394, 6.688], [0.353, 2.418, 8.184], [10.269, 0.332, 6.69], [8.254, 7.881, 8.511], [9.314, 2.928, 10.369], [8.756, 3.938, 7.946], [3.432, 5.638, 8.394], [9.342, 2.672, 8.777], [1.905, 1.462, 10.939], [2.984, 5.632, 11.697], [6.247, 1.759, 10.53], [3.962, 6.978, 11.526], [6.025, 4.295, 10.806], [0.277, 1.698, 12.888], [1.281, 6.298, 9.892], [0.407, 1.832, 6.646], [3.043, 1.366, 8.364], [9.001, 9.326, 8.494], [4.945, 4.82, 6.264], [0.233, 7.231, 5.595], [0.899, 6.971, 12.517], [9.237, 6.753, 6.034], [3.554, 7.614, 10.059], [8.638, 3.799, 6.319], [2.546, 6.866, 9.019], [3.883, 5.871, 6.839], [1.753, 7.31, 6.121], [1.352, 5.857, 11.466], [9.254, 4.15, 11.502], [4.05, 9.776, 15.126], [9.83, 2.774, 5.818], [2.514, 5.866, 5.944], [5.71, 3.415, 8.292], [0.942, 9.702, 11.913], [1.45, 0.664, 12.294], [7.04, 8.724, 6.118], [1.556, 5.225, 16.536], [7.978, 9.388, 15.233], [8.46, 1.379, 8.3], [5.512, 3.089, 9.894], [10.249, 9.031, 14.371], [4.424, 7.41, 6.864], [7.988, 9.204, 11.051], [5.634, 8.903, 5.314], [6.666, 5.417, 11.751], [8.802, 9.485, 13.802], [9.16, 6.843, 7.657], [8.917, 5.226, 5.606], [3.207, 1.47, 9.981], [8.132, 7.82, 10.126], [3.354, 1.25, 6.795], [6.888, 8.104, 7.639], [8.538, 3.138, 12.614], [7.098, 3.296, 6.022], [4.581, 2.198, 6.284], [8.854, 0.055, 7.45], [0.54, 0.655, 15.765], [3.789, 5.889, 15.782], [1.863, 7.658, 7.741], [8.246, 5.386, 11.247], [5.576, 6.632, 11.659], [5.62, 0.402, 11.278], [8.114, 7.74, 5.371], [9.123, 1.55, 23.672], [2.721, 0.581, 15.738], [7.863, 5.067, 20.023], [6.314, 1.548, 23.722], [9.124, 5.052, 23.669], [5.94, 10.364, 16.984], [1.384, 3.299, 21.91], [3.879, 8.548, 23.673], [7.874, 8.557, 20.139], [7.859, 6.829, 18.025], [1.38, 8.844, 18.501], [10.418, 10.297, 23.298], [8.309, 1.471, 20.044], [4.064, 3.282, 19.532], [3.874, 1.555, 23.668], [2.815, 3.265, 17.969], [7.751, 1.55, 22.199], [5.029, 4.028, 14.736], [3.915, 6.798, 21.713], [5.178, 3.72, 17.595], [9.13, 8.551, 23.672], [10.443, 8.417, 19.859], [5.193, 5.07, 19.769], [3.871, 5.052, 23.673], [6.313, 5.048, 23.723], [3.909, 3.306, 21.713], [9.036, 3.314, 19.562], [5.168, 6.799, 23.299], [9.768, 9.676, 16.422], [2.502, 5.05, 22.197], [9.114, 10.127, 19.599], [4.098, 6.854, 19.455], [6.655, 5.096, 18.259], [6.634, 3.299, 21.909], [10.421, 6.799, 23.294], [0.16, 8.097, 17.114], [2.621, 7.111, 17.92], [2.862, 1.569, 20.134], [0.152, 2.925, 18.599], [9.16, 3.298, 21.715], [7.686, 3.492, 14.626], [1.292, 4.508, 18.42], [7.751, 5.05, 22.198], [3.957, 10.443, 19.522], [9.163, 10.298, 21.715], [1.064, 5.05, 23.72], [6.878, 1.837, 15.375], [9.093, 6.91, 19.625], [1.064, 1.548, 23.726], [6.32, 8.551, 23.724], [6.637, 10.298, 21.907], [5.163, 3.3, 23.296], [4.277, 1.759, 16.187], [8.234, 9.65, 17.829], [6.639, 6.8, 21.912], [5.171, 10.298, 23.297], [1.387, 10.3, 21.91], [3.914, 10.296, 21.716], [7.647, 3.219, 18.084], [9.164, 6.801, 21.712], [0.11, 10.445, 18.298], [2.506, 8.55, 22.199], [2.5, 1.55, 22.199], [5.236, 1.523, 19.177], [2.645, 5.036, 19.934], [1.39, 6.801, 21.905], [5.152, 8.703, 19.178], [10.414, 3.298, 23.299], [2.038, 7.758, 15.308], [7.755, 8.55, 22.2], [1.07, 8.548, 23.722], [2.818, 10.23, 17.804], [2.037, 2.601, 15.11], [7.145, 4.995, 16.016], [4.136, 0.292, 10.615], [9.098, 1.402, 12.129], [2.763, 8.593, 20.06], [1.733, 8.516, 13.406], [5.972, 7.958, 15.57], [3.518, 3.711, 15.967], [5.896, 10.218, 14.85], [6.475, 8.42, 17.56], [6.135, 1.891, 17.3], [6.852, 5.202, 13.37], [5.72, 5.97, 15.023], [5.695, 0.394, 12.904], [8.178, 8.614, 12.585], [5.331, 6.611, 17.8], [0.35, 2.119, 14.731], [10.29, 5.342, 19.41], [8.58, 0.565, 13.556], [0.288, 4.612, 11.69], [2.336, 0.307, 13.627], [3.585, 7.988, 12.711], [9.514, 3.166, 15.116]]}, "structure_after_r2SCAN": {"cell_angstrom": [10.5, 10.5, 29.0], "elements": "Si O Si O O O O O O Si O O Si O O O Si O O O Si O O O Si O O O O O Si O Si Si Si Si Si Si O O O O O Si Si O O O Si O O Si O Si Si O O Si O Si O O O O Si O O O O O Si O O Hf O O O O O O O O Hf Hf O Hf O O Hf O O O O O O O O O Hf Hf Hf Hf Hf Hf Hf O Hf O O O O O Hf Hf Hf Hf O O O Hf O O O Hf O O O Hf O O O O O Hf Hf O O O O Hf O Hf O O O O O Al O Zr O Zr Zr Zr Zr O Zr O O O Al O O O O O O", "tags": "00101001100001000111111100000101000011100011011011010110011001000110111021122122111211212121211222121211122111121121221122221122221212211212122111111111111111111111111", "positions_angstrom": [[4.132, 8.754, 5.976], [2.688, 8.373, 5.274], [2.264, 6.749, 16.101], [7.721, 10.191, 6.337], [8.708, 0.13, 10.89], [3.812, 10.216, 6.584], [1.936, 1.716, 6.094], [3.881, 2.971, 10.159], [6.319, 9.64, 10.618], [5.612, 3.394, 6.688], [0.353, 2.418, 8.184], [10.269, 0.332, 6.69], [8.254, 7.881, 8.511], [9.274, 2.921, 10.369], [8.756, 3.938, 7.946], [3.432, 5.638, 8.394], [9.342, 2.672, 8.777], [1.787, 1.582, 10.832], [2.932, 5.656, 11.695], [6.182, 1.788, 10.476], [3.902, 7.005, 11.516], [5.988, 4.339, 10.777], [0.125, 1.759, 12.745], [1.266, 6.276, 9.853], [0.407, 1.832, 6.646], [3.043, 1.366, 8.364], [9.001, 9.326, 8.494], [4.945, 4.82, 6.264], [0.233, 7.231, 5.595], [0.833, 7.026, 12.435], [9.237, 6.753, 6.034], [3.517, 7.646, 10.051], [8.638, 3.799, 6.319], [2.546, 6.866, 9.019], [3.883, 5.871, 6.839], [1.753, 7.31, 6.121], [1.303, 5.876, 11.433], [9.195, 4.197, 11.459], [3.919, 9.904, 14.945], [9.83, 2.774, 5.818], [2.514, 5.866, 5.944], [5.71, 3.415, 8.292], [0.85, 9.775, 11.728], [1.306, 0.749, 12.146], [7.04, 8.724, 6.118], [1.358, 5.382, 16.236], [7.849, 9.467, 15.088], [8.46, 1.379, 8.3], [5.461, 3.132, 9.879], [10.119, 9.118, 14.184], [4.424, 7.41, 6.864], [7.856, 9.248, 10.96], [5.634, 8.903, 5.314], [6.641, 5.492, 11.668], [8.658, 9.571, 13.659], [9.16, 6.843, 7.657], [8.917, 5.226, 5.606], [3.138, 1.548, 9.96], [8.052, 7.832, 10.106], [3.354, 1.25, 6.795], [6.888, 8.104, 7.639], [8.409, 3.219, 12.537], [7.098, 3.296, 6.022], [4.581, 2.198, 6.284], [8.854, 0.055, 7.45], [0.42, 0.744, 15.573], [3.62, 6.034, 15.531], [1.863, 7.658, 7.741], [8.213, 5.432, 11.129], [5.515, 6.679, 11.61], [5.535, 0.433, 11.188], [8.114, 7.74, 5.371], [8.92, 1.683, 23.403], [2.593, 0.691, 15.568], [7.694, 5.214, 19.769], [6.111, 1.681, 23.454], [8.921, 5.185, 23.401], [5.764, 10.488, 16.85], [1.181, 3.432, 21.642], [3.676, 8.682, 23.404], [7.693, 8.698, 19.857], [7.686, 6.96, 17.792], [1.211, 8.941, 18.284], [10.215, 10.43, 23.03], [8.132, 1.612, 19.772], [3.85, 3.43, 19.274], [3.671, 1.688, 23.399], [2.617, 3.41, 17.69], [7.548, 1.683, 21.93], [4.935, 4.172, 14.525], [3.712, 6.931, 21.445], [4.992, 3.863, 17.378], [8.927, 8.684, 23.404], [10.284, 8.571, 19.67], [5.0, 5.198, 19.554], [3.668, 5.186, 23.405], [6.11, 5.181, 23.455], [3.706, 3.439, 21.444], [8.863, 3.458, 19.296], [4.965, 6.932, 23.03], [9.63, 9.762, 16.228], [2.3, 5.183, 21.928], [8.962, 10.278, 19.349], [3.92, 6.977, 19.228], [6.472, 5.238, 18.038], [6.431, 3.432, 21.641], [10.218, 6.932, 23.026], [-0.088, 8.141, 16.984], [2.443, 7.193, 17.708], [2.654, 1.696, 19.861], [-0.048, 3.066, 18.295], [8.957, 3.431, 21.447], [7.569, 3.622, 14.526], [1.098, 4.643, 18.114], [7.548, 5.183, 21.93], [3.785, 10.586, 19.278], [8.96, 10.431, 21.446], [0.861, 5.183, 23.452], [6.747, 1.953, 15.226], [8.95, 7.059, 19.353], [0.861, 1.681, 23.458], [6.117, 8.684, 23.456], [6.434, 10.431, 21.638], [4.96, 3.433, 23.028], [4.13, 1.895, 15.989], [8.09, 9.816, 17.602], [6.436, 6.934, 21.644], [4.968, 10.431, 23.028], [1.184, 10.433, 21.642], [3.711, 10.429, 21.447], [7.47, 3.363, 17.841], [8.961, 6.934, 21.444], [-0.017, 10.556, 18.066], [2.303, 8.684, 21.93], [2.297, 1.683, 21.931], [5.043, 1.673, 18.974], [2.431, 5.132, 19.673], [1.187, 6.934, 21.636], [4.97, 8.822, 19.004], [10.211, 3.431, 23.03], [1.882, 8.0, 15.21], [7.552, 8.683, 21.931], [0.867, 8.681, 23.453], [2.655, 10.323, 17.575], [1.905, 2.711, 14.88], [6.986, 5.155, 15.866], [4.018, 0.359, 10.623], [8.948, 1.482, 11.995], [2.577, 8.721, 19.818], [1.631, 8.632, 13.257], [5.828, 8.101, 15.422], [3.384, 3.836, 15.708], [5.779, 10.288, 14.725], [6.322, 8.559, 17.431], [5.964, 2.027, 17.117], [6.857, 5.332, 13.281], [5.587, 6.13, 14.838], [5.632, 0.429, 12.795], [7.988, 8.674, 12.499], [5.153, 6.755, 17.585], [0.214, 2.214, 14.576], [10.118, 5.474, 19.141], [8.444, 0.649, 13.428], [0.232, 4.639, 11.666], [2.199, 0.385, 13.461], [3.516, 8.018, 12.692], [9.397, 3.269, 15.0]]}, "run_times": ["melt and quench of 2 cells with the learned potential PET-MAD, 64 runs (167 atoms): 2,811 to 7,148 s each on 4 vCPUs (AMD EPYC, Intel Xeon).", "r²SCAN relaxation, 128 runs (167 atoms): 130 to 963 s each on 16 vCPUs (AMD EPYC, Intel Xeon).", "HSE06 single point, 4 runs (167 atoms): 444 to 1,041 s each on 16 vCPUs (AMD EPYC, Intel Xeon)."]}